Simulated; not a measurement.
{"formula": "Na4MgBr6", "space_group": "Cc", "property": "electric field gradients and quadrupole couplings", "method": {"name": "r²SCAN+rVV10", "program": "dft", "known_error": "In our tests on 74 crystals, 83 quadrupole couplings of various elements lay typically 10% from the measured ones, and within 25% four times in five, though small ones can be far off."}, "notes": ["The gradients are for atoms at rest. Vzz is the tensor's principal value of largest size. A coupling is the size of eQVzz/h, for the isotope's tabulated quadrupole moment Q (Stone, IAEA, INDC(NDS)-0833, 2021). A site's number counts its element's sites in the structure's order.", "The remaining notes are on the crystal's structure and ground state.", "The gap of a halide in r²SCAN+rVV10 is typically 25 to 35% too narrow, by our tests."], "caution": "Some of these results are doubtful; see the notes after them.", "structure": {"cell": {"a": 12.876, "b": 7.777, "c": 14.042, "beta": 106.61}, "sites": [["Na", "4a", 0, 0.0813, 0], ["Na", "4a", 0.1391, 0.3368, 0.3137], ["Na", "4a", 0.2923, 0.2921, 0.6571], ["Na", "4a", 0.3498, 0.133, -0.0322], ["Mg", "4a", 0.0511, 0.2008, 0.726], ["Br", "4a", 0.0826, 0.465, 0.6328], ["Br", "4a", 0.1729, 0.0226, 0.1859], ["Br", "4a", 0.1238, 0.2946, 0.9011], ["Br", "4a", 0.3118, 0.2154, 0.4673], ["Br", "4a", 0.3651, 0.3681, 0.1268], ["Br", "4a", 0.4526, 0.3183, 0.848]], "relaxed_in": "r²SCAN+rVV10", "starting_structure": "a calculated one from the Alexandria database"}, "values": {"sites": {"Na1": {"Vzz_1e21_V_per_m2": -0.36, "asymmetry": 0.48, "isotope": "23Na", "quadrupole_coupling_size_MHz": 0.916, "highest_NQR_line_MHz": 0.475}, "Na2": {"Vzz_1e21_V_per_m2": -0.74, "asymmetry": 0.69, "isotope": "23Na", "quadrupole_coupling_size_MHz": 1.86, "highest_NQR_line_MHz": 1.0}, "Na3": {"Vzz_1e21_V_per_m2": 0.47, "asymmetry": 0.82, "isotope": "23Na", "quadrupole_coupling_size_MHz": 1.19, "highest_NQR_line_MHz": 0.66}, "Na4": {"Vzz_1e21_V_per_m2": -0.87, "asymmetry": 0.79, "isotope": "23Na", "quadrupole_coupling_size_MHz": 2.19, "highest_NQR_line_MHz": 1.2}, "Mg": {"Vzz_1e21_V_per_m2": -1.22, "asymmetry": 0.55, "isotope": "25Mg", "quadrupole_coupling_size_MHz": 5.86, "highest_NQR_line_MHz": 1.67}, "Br1": {"Vzz_1e21_V_per_m2": 7.14, "asymmetry": 0.13, "Vzz_axis": "at 13° to its shortest bond (to Mg)", "isotope": "79Br", "quadrupole_coupling_size_MHz": 53.3, "highest_NQR_line_MHz": 26.7}, "Br2": {"Vzz_1e21_V_per_m2": 6.96, "asymmetry": 0.43, "Vzz_axis": "towards a neighbouring Mg", "isotope": "79Br", "quadrupole_coupling_size_MHz": 51.9, "highest_NQR_line_MHz": 26.8}, "Br3": {"Vzz_1e21_V_per_m2": 8.28, "asymmetry": 0.36, "Vzz_axis": "towards a neighbouring Mg", "isotope": "79Br", "quadrupole_coupling_size_MHz": 61.8, "highest_NQR_line_MHz": 31.6}, "Br4": {"Vzz_1e21_V_per_m2": -2.1, "asymmetry": 0.69, "Vzz_axis": "at 48° to its shortest bond (to Na)", "isotope": "79Br", "quadrupole_coupling_size_MHz": 15.7, "highest_NQR_line_MHz": 8.43}, "Br5": {"Vzz_1e21_V_per_m2": 8.86, "asymmetry": 0.22, "Vzz_axis": "towards a neighbouring Mg", "isotope": "79Br", "quadrupole_coupling_size_MHz": 66.1, "highest_NQR_line_MHz": 33.3}, "Br6": {"Vzz_1e21_V_per_m2": -4.06, "asymmetry": 0.5, "Vzz_axis": "at 59° to its shortest bond (to Na)", "isotope": "79Br", "quadrupole_coupling_size_MHz": 30.3, "highest_NQR_line_MHz": 15.8}}}, "ground_state": {"method": "r²SCAN+rVV10", "program": "dft", "energy_above_hull_meV_per_atom": 94, "magnetic_order": "none"}, "notes_on_the_results": {"notes": ["By Löwdin's projections, Br1's p orbital along the axis of Vzz holds 1.88 electrons, and the two across it 1.93 each on average; Br3's p orbital along the axis of Vzz holds 1.86 electrons, and the two across it 1.93 each on average; Br5's p orbital along the axis of Vzz holds 1.86 electrons, and the two across it 1.94 each on average. These counts move charge from anions to cations, so they compare only between sites with like neighbours, and to about 0.03 electron. In our tests an imbalance of under 0.2 electron followed the gradient poorly.", "Where the asymmetry is near 1, Vzz's sign and axis say little.", "The remaining notes are on the crystal's structure and ground state.", "The crystal's relaxation moved far from the starting structure."]}, "run_times": {"this_property": ["r²SCAN+rVV10 single point with electric field gradients (22 atoms, 64 k-points): 26 s on 16 vCPUs (Intel Xeon).", "r²SCAN+rVV10 single point (22 atoms, 64 k-points): 59 s on 16 vCPUs (Intel Xeon).", "Together these used 23 vCPU-minutes."]}}